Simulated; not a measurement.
{"formula": "Na2B12I12", "space_group": "P-1", "property": "point defect", "of": {"defect": "I vacancy", "site": ["I", "2i", 0.3317, 0.4942, 0.2363]}, "method": {"name": "r²SCAN+rVV10 supercell at one k-point, searched from several starting structures in PBEsol, corrected for its size, and set against HSE06's band edges", "program": "VASP 6.6.1, with our DFT code for the band edges and the permittivity, and pydefect 0.10.1 for the correction", "known_error": "Seven anion vacancies' levels were 0.6 eV from measured ones on average; formation energies were 0.5 eV off for Schottky and Frenkel pairs, nearly all in halides, and a like calculation of neutral oxygen vacancies was 0.8 eV off."}, "notes": ["The remaining notes are on the crystal's structure and ground state.", "The gap in r²SCAN+rVV10 is typically 20 to 30% too narrow, by our tests.", "With spin–orbit coupling a gap in r²SCAN+rVV10 is usually too narrow, so it needn't be nearer the real one than the gap without."], "caution": "Some of these results are doubtful; see the notes after them.", "structure": {"cell": {"a": 10.026, "b": 10.197, "c": 17.322, "alpha": 72.75, "beta": 70.7, "gamma": 59.59}, "sites": [["Na", "2i", 0.1547, 0.2082, 0.06], ["Na", "2i", 0.378, 0.1985, 0.5897], ["B", "2i", -0.0109, 0.8885, 0.595], ["B", "2i", 0.0353, 0.045, 0.5759], ["B", "2i", 0.0664, 0.81, 0.5009], ["B", "2i", 0.1395, 0.062, 0.4709], ["B", "2i", 0.1597, 0.9172, 0.4244], ["B", "2i", 0.1739, 0.8761, 0.5302], ["B", "2i", 0.3144, 0.5179, 0.0366], ["B", "2i", 0.3574, 0.6701, 1.0313], ["B", "2i", 0.4266, 0.4972, 0.1046], ["B", "2i", 0.3692, 0.6187, 0.9382], ["B", "2i", 0.4829, 0.339, 0.0555], ["B", "2i", 0.4471, 0.4147, 0.9532], ["I", "2i", -0.0241, 0.7406, 0.7133], ["I", "2i", 0.0723, 0.5461, 0.084], ["I", "2i", 0.0785, 0.1061, 0.6726], ["I", "2i", 0.1477, 0.5693, 0.4983], ["I", "2i", 0.1668, 0.8832, 1.0734], ["I", "2i", 0.3317, 0.4942, 0.2363], ["I", "2i", 0.209, 0.7647, 0.8551], ["I", "2i", 0.3192, 0.1432, 0.4302], ["I", "2i", 0.3639, 0.8115, 0.3274], ["I", "2i", 0.4621, 0.1324, 0.1259], ["I", "2i", 0.3787, 0.3047, 0.8935], ["I", "2i", 0.3923, 0.7109, 0.5711]], "relaxed_in": "r²SCAN+rVV10", "starting_structure": "a guess, made by putting other elements into another crystal's structure, and relaxing or resizing it with learned potentials"}, "values": {"host_band_gap_eV": 2.7, "stable_charges": [1, 0, -1], "transition_levels": [{"charges": "+1/0", "above_valence_band_eV": 0.34, "below_conduction_band_eV": 2.36}, {"charges": "0/-1", "above_valence_band_eV": 2.68, "below_conduction_band_eV": 0.02}], "formation_energy_with_fermi_level_at_valence_band_top_eV": {"+1": 1.46, "0": 1.8, "-1": 4.49}, "formation_energy_with_fermi_level_in_mid_gap_eV": 1.8, "growth_for_these_energies": {"chemical_potentials_from_elements_at_0_K_eV": {"I": -0.47}, "in_equilibrium_with": ["elemental B", "solid NaI from the Materials Project"]}, "unpaired_electrons": {"+1": 0, "0": 1, "-1": 0}, "capture_of_a_carrier": {"charge_before": 1, "captures": "electron", "zero_phonon_line_eV": 2.36, "relaxation_energy_eV": 0.39, "mean_phonon_energy_meV": 70, "huang_rhys_factor": null, "classical_barrier_to_nonradiative_capture_eV": 2.48, "emission_peak_if_radiative_eV": 1.97, "emission_width_at_300_K_eV": 0.42}}, "ground_state": {"method": "r²SCAN+rVV10", "program": "our DFT code", "energy_above_hull_meV_per_atom": 0, "magnetic_order": "none"}, "notes_on_the_results": {"notes": ["Charges from +3 to −1 were calculated, in a supercell of 52 atoms whose images lie 10.0 Å apart. There, at one mean-value k-point, away from Γ, VASP relaxed ten defect structures with PBEsol, and then, with r²SCAN+rVV10, the best at each charge that the defect held. A relaxation stops, often at its first step in the second functional, once it is predicted to gain under 4 meV more in the first or 8 meV in the second, and that gain is counted. One that runs out of steps may have up to 50 meV left. The size correction (after Kumagai and Oba) uses a static permittivity taken as 4.6 to 5.4 by axis. In our DFT code's perturbation theory with r²SCAN a polar vibration is too near zero in frequency to fix the permittivity, and that vibration is taken as real and very soft. Of two sites it is on the one that is lowest at a charge of +1, by 0.35 eV in PBEsol. Its other charges were started only there, and on another site its levels may differ. Of the twelve sites that I has, only three were calculated.", "Aligned by the mean electrostatic potential, HSE06's valence-band top lies 0.40 eV below r²SCAN+rVV10's, and its conduction-band bottom 0.26 eV above r²SCAN+rVV10's, whose gap is 2.05 eV with the supercell's settings. These values leave out spin–orbit coupling, which narrows the ground state's gap by 0.12 eV. Unless it is said below, a deep level stays put while those edges move, so its depth changes by that edge's shift.", "At a charge of +1, its nearest B (at first 2.16 Å away) moves about 0.25 Å outwards. At a charge of 0, with one unpaired electron and 66% of the atoms' spin on one B, its nearest B (at first 2.16 Å away) moves about 0.1 Å outwards. At a charge of −1, its nearest B (at first 2.16 Å away) moves about 0.1 Å outwards.", "By these energies the crystal can't form from I₂ at 1000 K and 1 bar (−1.06 eV for I), so the growth that needs the least of that gas is taken, whether or not it is the best.", "At a charge of +1 the defect can capture an electron from the conduction-band bottom, which frees 2.36 eV. The atoms then move, by 4.6 amu^½ Å in mass-weighted distance, and give 0.39 eV to phonons, so the emission peaks at 1.97 eV. Of that relaxation, 0.10 eV is the correction for the cell's size, mostly for the ions' polarisation beyond it. The motion and its forces are only those within the cell. By the forces that set off that motion, the phonons' mean energy is 70 meV, and so the Huang–Rhys factor is 5.6. That makes the band 0.39 eV wide at half its height in the cold, and 0.42 eV at 300 K. The two states' parabolas cross 2.5 eV up, which is the classical barrier to capture without light. Any error in HSE06's gap passes into these energies. Stiff modes rule the phonons' mean energy, and far softer ones the atoms' motion, so that Huang–Rhys factor can't be trusted. In our tests in GaN, this method's emission peaks were 0.15 to 0.9 eV too low.", "The level (+1/0) lies inside r²SCAN's own valence band, and would leave the gap if it moved with that edge to HSE06's. The level (0/−1) lies inside r²SCAN's own conduction band, and would leave the gap if it moved with that edge to HSE06's. The level (0/−1) lies so near the conduction-band bottom that the charge −1 may not be stable. HSE06 often makes so wide a gap too narrow, by a few tenths of an eV or, in the widest, by over 2 eV, so levels may lie further from one edge or both than is given, and one just inside the true gap may be missed. The edges' error also passes into the formation energies of charged states, and of those with a shallow or localised carrier.", "The remaining notes are on the crystal's structure and ground state.", "The crystal's relaxation moved far from the starting structure.", "The crystal's strongest bonds, judged by their lengths, formed layers before its relaxation, and now form a three-dimensional network.", "The ground state's band edges weren't searched for again with spin–orbit coupling, so its gap with that may be too wide."]}, "run_times": {"this_property": ["Our DFT code, r²SCAN single point, 2 runs (52 atoms): 28 s (12 k-points) and 50 s (32 k-points) on 16 vCPUs (Intel Xeon).", "Our DFT code, r²SCAN single point with band energies, 3 runs (52 atoms): from 27 s (18 k-points, bands at 4 k-points) to 1.7 min (12 k-points, bands at 52 k-points) on 16 vCPUs (Intel Xeon), summing to 3.0 min.", "Our DFT code, HSE06 single point (52 atoms, 4 k-points): 5.5 min on 32 vCPUs (Intel Xeon).", "Our DFT code, r²SCAN DFPT Γ-point phonons, permittivity and Born charges with their ground state (52 atoms, 12 k-points, further k-points of its own for the field's response): 15 min on 16 vCPUs (Intel Xeon).", "pydefect, finite-size charge corrections, 10 runs: 2 to 3 s each on 4 vCPUs, summing to 21 s.", "Its runs, timed or not, include those on the perfect crystal, and any on an element, but not those behind its hull of competing phases."]}}